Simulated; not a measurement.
{"formula": "C4H16ClN8NpO6", "space_group": "C2/c", "property": "relaxed structure and formation energy", "method": {"name": "r²SCAN+rVV10", "program": "dft", "known_error": "On molecular and organic crystals with hydrogen in our tests, none with a Hubbard U, it put 14 formation energies 0.1 eV per atom below their measured enthalpies, and made volumes 5% too small, on average."}, "notes": ["The values with spin–orbit coupling rest on a further run, with no atom moved and the spins started along c. All the others leave it out. With Pa to Cm we haven't tested the coupling's effect on the formation energy against measurement, and it can differ much between functionals and between programs.", "The hull is built from a list of measured and predicted phases of these elements, in the same method. Most of those were relaxed by a learned potential and then loosely by DFT, which in a few left the potential's cell as it was.", "In our tests the cohesive energies of Th to Cm missed by up to 1 eV per atom.", "The formation energy leaves out zero-point energy, which matters with so much hydrogen, and in our tests those of compounds rich in N–H bonds lay 0.06 to 0.19 eV per atom below their measured enthalpies.", "The cohesive energy is relative to free atoms, and not to free molecules.", "The groups are judged by their atoms' distances, and leave out bonds to metals.", "A label such as C1 counts that element's sites, in the structure's order.", "Our list of phases has no other structure of this formula, so none was compared.", "A partly filled 5f shell has several states in r²SCAN, and a calculation can end in one that is up to 0.1 eV per atom above the lowest, with another gap and another ranking of the magnetic orders.", "The moments on neptunium are the spins alone, without the orbital moment, which opposes the spin and is usually as large or larger. The real moments on neptunium, and their order, may be quite different, or they may vanish.", "Neptunium has no stable isotope, so this crystal is radioactive.", "With spin–orbit coupling a gap in r²SCAN+rVV10 is usually too narrow, so it needn't be nearer the real one than the gap without.", "r²SCAN+rVV10 can choose the wrong magnetic order, or give one to a crystal that really has none."], "caution": "Some of these results are doubtful; see the notes after them.", "structure": {"cell": {"a": 10.144, "b": 12.137, "c": 11.448, "beta": 101.53}, "sites": [["Np", "4e", 0, 0.216, 0.25], ["C", "8f", 0.0762, 0.3397, 0.9964], ["C", "8f", 0.1209, 0.0353, 0.6718], ["O", "8f", 0.0567, 0.0537, 0.1452], ["O", "8f", 0.1096, 0.2744, 0.0837], ["O", "8f", 0.1641, 0.2149, 0.3512], ["N", "8f", 0.0512, 0.3725, 0.5405], ["N", "8f", 0.1337, 0.1068, 0.586], ["N", "8f", 0.1701, 0.3792, 0.9396], ["N", "8f", 0.1772, 0.0597, 0.7851], ["H", "8f", 0.0747, 0.4271, 0.6082], ["H", "8f", 0.0752, 0.0942, 0.5044], ["H", "8f", 0.1205, 0.3521, 0.4922], ["H", "8f", 0.1401, 0.4294, 0.8684], ["H", "8f", 0.1743, 0.0023, 0.848], ["H", "8f", 0.1827, 0.1794, 0.6052], ["H", "8f", 0.2399, 0.1247, 0.8063], ["H", "8f", 0.2575, 0.337, 0.9453], ["Cl", "4e", 0, 0.4513, 0.25]], "relaxed_in": "r²SCAN+rVV10", "before_relaxation": {"source": "a measured one from the Crystallography Open Database", "space_group": "C2/c", "cell": {"a": 10.448, "b": 12.166, "c": 11.596, "beta": 98.79}, "sites": [["Np", "4e", 0, 0.2186, 0.25], ["C", "8f", 0.071, 0.3346, 0.9918], ["C", "8f", 0.1211, 0.03, 0.6671], ["O", "8f", 0.0538, 0.055, 0.1425], ["O", "8f", 0.1055, 0.2743, 0.08], ["O", "8f", 0.1584, 0.2187, 0.3406], ["N", "8f", 0.0497, 0.3701, 0.538], ["N", "8f", 0.1327, 0.105, 0.5861], ["N", "8f", 0.1574, 0.3639, 0.9245], ["N", "8f", 0.1826, 0.0482, 0.776], ["H", "8f", 0.0694, 0.411, 0.5986], ["H", "8f", 0.094, 0.0957, 0.5158], ["H", "8f", 0.1082, 0.3522, 0.4967], ["H", "8f", 0.1344, 0.4049, 0.8644], ["H", "8f", 0.1763, 0.0013, 0.8304], ["H", "8f", 0.179, 0.1628, 0.6038], ["H", "8f", 0.2281, 0.1068, 0.7913], ["H", "8f", 0.2363, 0.3419, 0.9409], ["Cl", "4e", 0, 0.4528, 0.25]]}}, "values": {"formation_energy_eV_per_atom": -0.851, "energy_above_hull_meV_per_atom": 26, "cohesive_energy_eV_per_atom": 4.46, "band_gap_eV": 2.03, "gap_is_direct": true, "least_direct_gap_eV": 2.03, "density_g_per_cm3": 2.62, "volume_Å3_per_atom": 9.59, "magnetic_order": "ferromagnetic", "kind_of_order_is_decided_in_this_method": false, "net_moment_μB_per_formula_unit": 2.0, "formation_energy_with_spin_orbit_eV_per_atom": -0.852, "band_gap_with_spin_orbit_eV": 1.85, "covalent_groups_of_non_metals_per_formula_unit": {"CH4N2O": 4}, "dimensions_of_bonding": 0, "is_polar": false, "nearest_neighbours_Å": {"N–H": 1.01, "C–O": 1.27, "Np–O": 1.83, "H–Cl": 2.28}, "neighbours": {"Np": "6 O (2 at 1.83, 2 at 2.44 and 2 at 2.49 Å, the nearest two 179° apart) and 1 Cl at 2.86 Å [distorted NpO₆Cl pentagonal bipyramid]", "C1 and C2": "1 O at 1.27 Å and 2 N at 1.34 Å", "O1 and O2": "1 C at 1.27 Å and 1 Np at 2.44 to 2.49 Å", "O3": "1 Np at 1.83 Å", "N1, N2, N3 and N4": "2 H at 1.01 to 1.02 Å (118 to 120° apart) and 1 C at 1.34 Å", "H1 and H4": "1 N at 1.01 Å, facing 1 Cl at 2.28 to 2.42 Å (N–H···Cl 149 to 156°)", "H2 and H7": "1 N at 1.01 Å, facing 1 O at 2.01 to 2.16 Å (N–H···O 157 to 171°)", "H3 and H5": "1 N at 1.01 Å, facing 1 O at 2.42 to 2.46 Å (N–H···O 112 to 141°)", "H6 and H8": "1 N at 1.01 to 1.02 Å, facing 1 O at 1.98 to 2.00 Å (N–H···O 159 to 161°)", "Cl": "2 H at 2.28 Å (bonded to other atoms) and 1 Np at 2.86 Å"}, "lowest_mixture_of_other_formulas": [{"formula": "NH4CH2O2N", "space_group": "Ibam", "share_of_atoms": 0.611, "formation_energy_eV_per_atom": -0.731, "structure_is_from": "the Materials Project"}, {"formula": "NH4Cl", "space_group": "P-43m", "share_of_atoms": 0.167, "formation_energy_eV_per_atom": -0.706, "structure_is_from": "the Materials Project"}, {"formula": "N2", "space_group": "P4_2/mnm", "share_of_atoms": 0.083, "formation_energy_eV_per_atom": -0.047, "structure_is_from": "the Materials Project"}, {"formula": "NpO2", "space_group": "Fm-3m", "share_of_atoms": 0.083, "formation_energy_eV_per_atom": -3.705, "structure_is_from": "the Materials Project"}, {"formula": "C", "share_of_atoms": 0.056}], "energy_above_that_mixture_meV_per_atom": 26}, "measured": ["Measured at an unlisted temperature: a = 10.448 Å, b = 12.166 Å, c = 11.596 Å and β = 98.79° (Radiokhimiya 44, 415, 2002; COD 1533465). The relaxed volume is 5.2% smaller. In the measured cell, the relaxed fractional coordinates put the farthest atom 0.31 Å from its measured place.", "Measured: volume 10.12 Å³/atom (diffraction)."], "notes_on_the_results": {"notes": ["DFT reaches this structure both by itself and after a learned potential has taken the relaxation's first steps. No distortion of lower symmetry was looked for, except any that an order of spins or orbitals brings, so the crystal may be unstable against one.", "Its volume ends 5% smaller than in the measured structure from which it began. The calculation leaves out thermal and zero-point expansion.", "Through its 6 O and 1 Cl, Np shares corners with 4 C. Through its 1 O and 2 N, each C shares a corner with 1 Np.", "The strongest bonds, judged by their lengths, form separate NpC₄O₆N₈H₁₆Cl groups, and the shortest contact between those is O–H at 1.98 Å. Between atoms other than H it is O–N at 2.96 Å.", "The formation energy is relative to α-Np, graphite, O₂ molecules, N₂ molecules, H₂ molecules and Cl₂ molecules.", "The relaxed crystal is itself among the listed phases, one from the Materials Project, and the Materials Project or the COD lists a sample in its space group.", "The magnetic order is undecided, since the lowest states are too close to rank with confidence.", "The magnetic order is in doubt, since the runs that ranked the orders may have filled the orbitals differently.", "The band gap is direct, at the zone-boundary point k = (0.5, 0.5, 0). Both edges of the gap belong to the majority spin. The conduction bands are as low at the zone-boundary point k = (0.5, 0.5, −0.5), to within 0.01 eV. r²SCAN puts the filled 5f levels of neptunium too high and the empty ones too low, so the real gap may be much wider than r²SCAN's. Here k is in the reciprocal axes of the conventional cell."]}, "run_times": {"relaxation_and_ground_state": ["The learned potential PET-OMat, first guess at the structure, which DFT may not use (72 atoms): 29 s on 4 vCPUs (AMD EPYC).", "r²SCAN+rVV10 single point, 19 runs: from 16 s (72 atoms, 18 k-points, light settings) to 2.2 min (72 atoms, 16 k-points, spin-polarised) on 16 vCPUs (AMD EPYC), summing to 25 min.", "r²SCAN+rVV10 single point, 8 runs (spin-polarised): from 85 s (144 atoms, 9 k-points, light settings) to 6.2 min (72 atoms, 63 k-points) on 32 vCPUs, summing to 22 min.", "r²SCAN+rVV10 relaxation, 6 runs (72 atoms, spin-polarised): from 1.8 min (18 k-points, 2 steps) to 13 min (16 k-points, 23 steps) on 16 vCPUs (AMD EPYC), summing to 32 min.", "r²SCAN+rVV10 relaxation, 2 runs (72 atoms, spin-polarised, 2 steps): 3.2 min (18 k-points) and 9.9 min (63 k-points) on 32 vCPUs.", "r²SCAN+rVV10 single point with band energies, 3 runs (72 atoms, spin-polarised): from 52 s (12 k-points, bands at 18 k-points) to 6.2 min (63 k-points, bands at 55 k-points) on 16 vCPUs, summing to 9.8 min.", "r²SCAN+rVV10+SOC single point with band energies, 2 runs (72 atoms, 12 k-points): 8.1 min (bands at 18 k-points) and 52 min (with a search for the band edges over many further k-points) on 16 vCPUs (AMD EPYC).", "Together these used 52 vCPU-hours."]}}